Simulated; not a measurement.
{"formula": "Mg6FeGa2", "space_group": "P-62m", "property": "altermagnetism and spin splitting", "method": {"name": "r²SCAN", "program": "dft", "known_error": "Its classing of a given order agreed with a second analysis for all 137 antiferromagnets in our tests, so it is as sure as the calculated order and structure."}, "notes": ["The remaining notes are on the crystal's structure and ground state.", "r²SCAN puts the magnetic metals Cr, Fe and Co too low in energy beside many of their compounds, so one that has been made can seem unstable, most of all where that element is among its competing phases.", "r²SCAN can give a metal moments that are too large, or that the real one lacks, and can choose the wrong order."], "caution": "The crystal's structure or ground state is in some doubt; see the notes after the results.", "values": {"is_altermagnet": false, "largest_spin_moment_within_a_sphere_μB": 2.84}, "structure": {"cell": {"a": 7.979, "c": 3.096}, "sites": [["Mg", "3f", 0.3677, 0, 0], ["Mg", "3g", 0.7145, 0, 0.5], ["Fe", "1a", 0, 0, 0], ["Ga", "2d", "1/3", "2/3", 0.5]], "relaxed_in": "r²SCAN", "starting_structure": "a calculated one from the Alexandria database"}, "ground_state": {"method": "r²SCAN", "program": "dft", "energy_above_hull_meV_per_atom": 111, "magnetic_order": "antiferromagnetic"}, "notes_on_the_results": {"notes": ["In the calculated order, spins are parallel out to 6.19 Å, and opposed in 2/3 of the Fe–Fe pairs at 7.98 Å and in 2/3 at 8.56 Å. The real crystal's pattern can be another.", "It isn't an altermagnet, since a translation takes one spin's atoms to the other's, which makes the two spins' bands the same at every k-point. None of the orders that were searched is one.", "The remaining notes are on the crystal's structure and ground state.", "In its magnetic order, a distortion shifts atoms by up to 0.02 Å, which is averaged out in the structure that is given."]}}